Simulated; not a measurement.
{"formula": "Ca5AuZn2", "space_group": "I4/mcm", "property": "orbital make-up of the electronic states", "method": {"name": "r²SCAN, with Löwdin's projections of the states", "program": "our DFT code", "known_error": "In our tests on 61 crystals, our DFT code and VASP agreed within 0.05 eV on a centre and 1 point on a share nine times in ten, but another choice of orbitals often changes a share by 10 to 60% of itself, and typically moves a centre by 0.1 eV, or by 0.3 for an early metal's d and 0.7 for a metal's p."}, "notes": ["Our DFT code projects the states on free atoms' orbitals, made orthogonal by Löwdin's method, and our own script averages over energy, so counts and shares are approximate.", "A shell's centre is the mean energy of the middle 80% of its filled states, over all its element's atoms, and its marks are the means around their 10% and 90% points. Its count includes its share of the bonds, so a formally empty shell has one too.", "In our tests against measurement (in arXiv:1505.05245 and arXiv:2007.11150), r²SCAN put the d states of Zn and Cd 1.6 to 3.2 eV too high.", "Energies are from the Fermi level, and states are counted down to −12 eV, or −17 for Zn 3d. A shell may have gaps between its marks, so its centre is a mean and needn't be a level. Weight in a distant band can pull a mark far out, and the centre too.", "Densities of states are of both spins, and are converged to about 5%, except beside narrow peaks and in dips. Those at the Fermi level are averaged over about 0.1 eV, so beside a steep edge they take in its tail.", "The empty d shell of Ca is projected on for the shares, and not for the counts.", "The d shell of Ca is wide enough to take in part of the neighbours' states, so its weight at the Fermi level can be too high.", "These states are calculated without spin–orbit coupling, which would split Au 5d."], "caution": "Some of these results are doubtful; see the notes after them.", "structure": {"cell": {"a": 7.557, "c": 15.951}, "sites": [["Ca", "4c", 0, 0, 0], ["Ca", "16l", 0.1761, 0.6761, 0.1499], ["Au", "4a", 0, 0, 0.25], ["Zn", "8h", 0.3863, 0.8863, 0]], "relaxed_in": "r²SCAN", "starting_structure": "a calculated one from the Alexandria database"}, "values": {"filled_shells": {"Au 5d": {"electrons_per_atom": 9.9, "centre_eV": -4.59, "lower_mark_eV": -4.7, "upper_mark_eV": -4.5}, "Zn 3d": {"electrons_per_atom": 10.0, "centre_eV": -7.38, "lower_mark_eV": -7.7, "upper_mark_eV": -7.1}}, "states_at_the_fermi_level_per_eV_per_atom": 0.81, "mean_states_per_eV_per_atom_in_ranges_from_the_fermi_level": {"−1.5 to 0 eV": 0.53, "−0.3 to 0 eV": 0.67, "0 to 0.3 eV": 0.83, "0 to 1.5 eV": 0.81}, "shares_at_the_fermi_level_percent": {"Ca 3d": 58, "Au 5d": 1, "the rest": 41}, "states_at_the_fermi_level_per_eV_per_atom_of_its_element": {"Ca 3d": 0.75, "Au 5d": 0.038, "Zn 3d": 0.007}}, "ground_state": {"method": "r²SCAN", "program": "our DFT code", "energy_above_hull_meV_per_atom": 14, "magnetic_order": "none"}, "notes_on_the_results": {"notes": ["Within 1.5 eV of the Fermi level the density of states, per eV and atom and averaged over about 0.1 eV, is highest (0.93) at +1.00 eV. Within 1.5 eV of the Fermi level it is lowest (0.39) at −1.35 eV.", "The rest of the states lies in shells that aren't named, such as most elements' outer s, or in no orbital, as between the atoms. At the Fermi level it is so large that the named shells are a poor description. Most metals' empty p shells aren't projected on, so their neighbours' counts and shares take in part of that weight."]}, "run_times": {"this_property": ["Our DFT code, r²SCAN single point with density of states, 2 runs (16 atoms, 5×5×5 k-mesh, 10×10×10 k-mesh for the density of states): 31 to 42 s each on 16 vCPUs (AMD EPYC).", "Of these, the runs added for the analysis of the shells (methods run: r²SCAN) used 8.3 vCPU-minutes.", "Of these, the runs added for the analysis of the Fermi level (methods run: r²SCAN) used 11 vCPU-minutes.", "A calculation may also rest on runs that weren't added for it."]}}